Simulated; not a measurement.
{"formula": "RbScPuCl6", "space_group": "P-31c", "property": "magnetic ground state among collinear orders", "method": {"name": "r²SCAN+U (U = 1 eV on Pu)", "program": "dft", "known_error": "Our tests don't give its error for the magnetic order of a compound of Np or Pu, and it can choose the wrong order, or give one to a crystal that really has none."}, "notes": ["The moments are spins alone, and a site's is that within a sphere whose radius is about 0.4 of its atom's shortest bond.", "The values with spin–orbit coupling rest on a further run, with no atom moved and the spins started along c. All the others leave it out. A small change in an actinide's spin doesn't show that the coupling matters little.", "The moments on plutonium are the spins alone, without the orbital moment, which opposes the spin and is usually as large or larger. The real moments on plutonium, and their order, may be quite different, or they may vanish. With five 5f electrons plutonium's real moment is about 1 μB at most, and with six it is zero, so a larger spin here doesn't mean a larger real moment."], "caution": "Some of these results are doubtful; see the notes after them.", "structure": {"cell": {"a": 7.032, "c": 14.068}, "sites": [["Rb", "2b", 0, 0, 0], ["Sc", "2c", "1/3", "2/3", 0.25], ["Pu", "2d", "2/3", "1/3", 0.25], ["Cl", "12i", 0.0339, 0.3834, 0.1455]], "relaxed_in": "r²SCAN+U (U = 1 eV on Pu)", "starting_structure": "a calculated one from the Alexandria database"}, "values": {"magnetic_order": "ferromagnetic", "kind_of_order_is_decided_in_this_method": false, "net_moment_μB_per_formula_unit": 6.0, "magnetisation_T": 0.23, "site_moments_μB": {"Sc": 0.16, "Pu": 5.32}, "with_spin_orbit": {"sizes_of_spin_moments_μB": {"Sc": 0.23, "Pu": 5.09}, "net_spin_moment_μB_per_formula_unit": 5.86}, "without_it_on_the_same_k_points": {"sizes_of_spin_moments_μB": {"Sc": 0.16, "Pu": 5.33}, "net_spin_moment_μB_per_formula_unit": 6.0}, "list_of_orders": [{"order": "parallel spins", "energy_meV_per_magnetic_atom": 0}, {"order": "spins opposed in none of the Pu–Pu pairs at 7.01 Å and half at 8.11 Å", "energy_meV_per_magnetic_atom": 0.0}, {"order": "spins opposed in none of the Pu–Pu pairs at 7.01 Å and all at 8.11 Å", "energy_meV_per_magnetic_atom": 0.2}, {"order": "spins opposed in half of the Pu–Pu pairs at 7.01 Å and none at 8.11 Å", "energy_meV_per_magnetic_atom": 3.9}, {"order": "spins opposed in all of the Pu–Pu pairs at 7.01 Å and none at 8.11 Å", "energy_meV_per_magnetic_atom": 6.9}]}, "ground_state": {"method": "r²SCAN+U", "program": "dft", "energy_above_hull_meV_per_atom": 24}, "notes_on_the_results": {"notes": ["By their coarse meshes of k-points, the list's energies can be several meV off.", "The magnetic order is undecided, since the lowest states are too close to rank with confidence. One of them has opposed spins and no net moment, and the values are for another.", "This is the lowest state found from nine collinear starts. The list's distances and energies, per Pu, are from rougher runs with fewer k-points, on the structure relaxed from parallel spins. In the rougher runs, an opposed order at +3.9 meV per Pu has a gap in r²SCAN+U that is 0.06 eV wider than parallel spins'. The list leaves out further states, from +3.9 up.", "An order of the f orbitals strains the crystal by up to 0.7% and shifts atoms by up to 0.03 Å, which is averaged out in the structure that is given.", "The electrons with a U may settle in several states, and this is the lowest that a search found in this cell. The orbitals with a U have less symmetry than the starting structure, and the atoms were free to follow."]}}